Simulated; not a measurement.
{"formula": "ZrCo5Zn7", "space_group": "Imm2", "property": "Bader charges", "method": {"name": "r²SCAN, with Bader's analysis of the density", "program": "our DFT code", "known_error": "In our tests on over 100 crystals, our DFT code's and VASP's mean charges of an element differed by 0.01 e in the median, and by about 0.3 e at most, in perchlorates, where our DFT code's match a calculation with all the electrons."}, "notes": ["Sites are numbered by element in the order of the structure's list, and are given only where an element's atoms differ by 0.05 e or more.", "A Bader charge is not an oxidation state: in a salt it's usually smaller, and in an alloy it also counts how the atoms share the space.", "Our own script averages the atoms' charges, and gives any maximum of the density on a bond between two like atoms of a non-metal or metalloid to those atoms.", "Electrons between the atoms, as in an electride, count as an atom's unless the density has a maximum there.", "The remaining notes are on the crystal's structure and ground state.", "r²SCAN puts the magnetic metals Cr, Fe and Co too low in energy beside many of their compounds, so one that has been made can seem unstable, most of all where that element is among its competing phases.", "r²SCAN can give a metal moments that are too large, or that the real one lacks, and can choose the wrong order."], "structure": {"cell": {"a": 4.825, "b": 8.464, "c": 8.497}, "sites": [["Zr", "2a", 0, 0, 0], ["Co", "2b", 0, 0.5, 0.3001], ["Co", "8e", 0.2465, 0.2425, 0.7843], ["Zn", "2a", 0, 0, 0.3485], ["Zn", "2a", 0, 0, 0.6712], ["Zn", "2b", 0, 0.5, 0.7496], ["Zn", "4d", 0, 0.2912, 0.5312], ["Zn", "4d", 0, 0.3433, 0.0338]], "relaxed_in": "r²SCAN", "starting_structure": "a calculated one from the Alexandria database"}, "values": {"mean_charges_e": {"Zr": 1.61, "Co": -0.27, "Zn": -0.03}, "charges_of_unlike_sites_e": {"Zn1": -0.06, "Zn2": 0.06, "Zn3": -0.07, "Zn4": -0.09, "Zn5": 0.01}, "mean_basin_volumes_Å3": {"Zr": 14.7, "Co": 12.7, "Zn": 13.6}}, "ground_state": {"method": "r²SCAN", "program": "our DFT code", "energy_above_hull_meV_per_atom": 21, "magnetic_order": "ferromagnetic"}, "run_times": {"this_property": ["Our DFT code, r²SCAN single point with Bader charges (13 atoms, 640 k-points, spin-polarised): 1.9 min on 16 vCPUs (AMD EPYC)."]}}